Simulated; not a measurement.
{"formula": "BiCu2O4", "space_group": "I4_1/a", "property": "Bader charges", "method": {"name": "r²SCAN, with Bader's analysis of the density", "program": "our DFT code", "known_error": "In our tests on over 100 crystals, our DFT code's and VASP's mean charges of an element differed by 0.01 e in the median, and by about 0.3 e at most, in perchlorates, where our DFT code's match a calculation with all the electrons."}, "notes": ["Sites are numbered by element in the order of the structure's list, and are given only where an element's atoms differ by 0.05 e or more.", "A range is over the atoms of one site, which the magnetic order or its distortion makes unlike.", "A Bader charge is not an oxidation state: in a salt it's usually smaller, and in an alloy it also counts how the atoms share the space.", "Our own script averages the atoms' charges, and gives any maximum of the density on a bond between two like atoms of a non-metal or metalloid to those atoms.", "The values leave out spin–orbit coupling.", "The remaining notes are on the crystal's structure and ground state.", "The ground state's two gaps alone don't show whether spin–orbit coupling has inverted the bands.", "r²SCAN can choose the wrong magnetic order, or give one to a crystal that really has none."], "caution": "The crystal's structure or ground state is in some doubt; see the notes after the results.", "structure": {"origin_choice": 2, "cell": {"a": 5.782, "c": 9.705}, "sites": [["Bi", "4a", 0, 0.25, 0.125], ["Cu", "8d", 0, 0, 0.5], ["O", "16f", 0.1434, 0.0293, 0.3254]], "relaxed_in": "r²SCAN", "starting_structure": "a calculated one, made by putting other elements into a structure from the Materials Project or the Crystallography Open Database and relaxing it with the learned potential PET-OMat"}, "values": {"mean_charges_e": {"Bi": 2.0, "Cu": 1.19, "O": -1.09}, "charges_of_unlike_sites_e": {"Cu": {"from": 1.16, "to": 1.22}}, "mean_basin_volumes_Å3": {"Bi": 16.3, "Cu": 9.5, "O": 11.4}}, "ground_state": {"method": "r²SCAN", "program": "our DFT code", "energy_above_hull_meV_per_atom": 0, "magnetic_order": "antiferromagnetic"}, "notes_on_the_results": {"notes": ["The remaining notes are on the crystal's structure and ground state.", "In its magnetic order, a distortion strains the crystal by up to 1.6% and shifts atoms by up to 0.05 Å, which is averaged out in the structure that is given.", "Without a U, the gap in r²SCAN of a compound with moments on an open d shell can be several times too narrow."]}, "run_times": {"this_property": ["Our DFT code, r²SCAN single point with Bader charges (14 atoms, 245 k-points, spin-polarised): 26 s on 16 vCPUs (AMD EPYC)."]}}